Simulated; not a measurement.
{"formula": "W3Ga", "space_group": "Pm-3n", "property": "relaxed structure and formation energy", "method": {"name": "r²SCAN", "program": "our DFT code", "known_error": "On alloys and other crystals with few anions or none in our tests, it missed measured formation enthalpies by 0.05 eV per atom and volumes by 1.5% on average. Its competing phases and elements may have used any of our builds. Put on one zero, their energies agreed within 0.13 meV per atom in nine of ten, but about one magnetic run in fifty ended in another state."}, "notes": ["A learned potential took the relaxation's first steps, and DFT finished it. No distortion of lower symmetry was looked for, except any that an order of spins or orbitals brings, so the crystal may be unstable against one.", "The values with spin–orbit coupling rest on a further run, with no atom moved. All the others leave it out. In our tests on six compounds, our DFT code and VASP differed by 0.01 eV per atom on average in the coupling's effect on the formation energy.", "The hull is built from a list of measured and predicted phases of these elements, in the same method. Most of those were relaxed by a learned potential and then loosely by DFT, which in a few left the potential's cell as it was.", "In our tests the cohesive energies of 22 transition metals missed by 0.4 eV per atom on average, and a compound carries its elements' errors in proportion.", "The states at the Fermi level are averaged over about 0.1 eV.", "The formation energy is relative to bcc W and α-Ga.", "Our list of phases has no other structure of this formula, so none was compared."], "values": {"formation_energy_eV_per_atom": 0.043, "energy_above_hull_meV_per_atom": 71, "cohesive_energy_eV_per_atom": 6.64, "band_gap_eV": 0.0, "states_at_fermi_level_per_eV_per_atom": 0.36, "unenhanced_sommerfeld_coefficient_mJ_per_K2_per_mol_of_atoms": 0.86, "density_g_per_cm3": 16.85, "volume_Å3_per_atom": 15.31, "magnetic_order": "none", "formation_energy_with_spin_orbit_eV_per_atom": 0.061, "band_gap_with_spin_orbit_eV": 0.0, "states_at_fermi_level_with_spin_orbit_per_eV_per_atom": 0.38, "dimensions_of_bonding": 3, "is_polar": false, "nearest_neighbours_Å": {"W–W": 2.48, "W–Ga": 2.78}, "neighbours": {"W": "10 W (2 at 2.48 and 8 at 3.04 Å) and 4 Ga at 2.78 Å", "Ga": "12 W at 2.78 Å [icosahedron]"}, "lowest_mixture_of_other_formulas": [{"formula": "W", "share_of_atoms": 0.688}, {"formula": "WGa4", "space_group": "Im-3m", "share_of_atoms": 0.312, "formation_energy_eV_per_atom": -0.091, "structure_is_by_analogy": true}], "energy_above_that_mixture_meV_per_atom": 71}, "structure": {"cell": {"a": 4.966}, "sites": [["W", "6c", 0.25, 0, 0.5], ["Ga", "2a", 0, 0, 0]], "relaxed_in": "r²SCAN", "before_relaxation": {"source": "a calculated one from the Alexandria database", "space_group": "Pm-3n", "cell": {"a": 5.003}, "sites": [["W", "6c", 0.25, 0, 0.5], ["Ga", "2a", 0, 0, 0]]}}, "notes_on_the_results": {"notes": ["The relaxed crystal is itself among the listed phases, one built by analogy with a form of Mo₃Ga.", "No lower state came from starting with parallel spins."]}, "run_times": {"relaxation_and_ground_state": ["The learned potential PET-MAD, first guess at the structure, which DFT may not use (8 atoms): 10 s on 4 vCPUs (AMD EPYC).", "Our DFT code, r²SCAN single point, 5 runs (8 atoms): from 4 s (256 k-points, light settings) to 8 s (5×5×5 k-mesh, spin-polarised) on 4 vCPUs, summing to 32 s.", "Our DFT code, r²SCAN relaxation (8 atoms, 500 k-points, 5 steps): 23 s on 4 vCPUs (Intel Xeon).", "Our DFT code, r²SCAN single point with band energies (8 atoms, 500 k-points, bands at 100 k-points): 11 s on 4 vCPUs (AMD EPYC).", "Our DFT code, r²SCAN single point with density of states (8 atoms, 128 k-points, 1,024-point k-mesh for the density of states): 10 s on 4 vCPUs (AMD EPYC).", "Our DFT code, r²SCAN+SOC single point with density of states (8 atoms, 128 k-points, 1,024-point k-mesh for the density of states): 8 s on 16 vCPUs (Intel Xeon).", "Together these used 7.9 vCPU-minutes."]}}